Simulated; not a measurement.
{"formula": "Sr3Fe2PtO9", "space_group": "P-3m1", "property": "magnetic moments under pressure", "method": {"name": "r²SCAN+U (U = 2.5 eV on Fe), from cells of slightly less and more volume with the shape and atoms relaxed, at 0 K", "program": "dft", "known_error": "In our tests of r²SCAN on three strongly magnetic metals, the net moment's fall with pressure was within 12% of the measured one in two of them, but three times too small in YFe₂, and in 29 crystals whose d ln m/d ln V was 1 or more, another meta-GGA found no magnetic order in half, and typically differed by a factor of two in the rest."}, "notes": ["The values leave out spin–orbit coupling.", "The remaining notes are on the crystal's structure and ground state.", "The magnetic orders were compared without spin–orbit coupling, which is strong on Pt, and can change which is lowest.", "r²SCAN+U can choose the wrong magnetic order, or give one to a crystal that really has none."], "caution": "The crystal's structure or ground state is in some doubt; see the notes after the results.", "values": {"log_moment_slope_with_log_volume": 0.46, "hydrostatic_bulk_modulus_GPa": 157}, "structure": {"cell": {"a": 5.523, "c": 6.797}, "sites": [["Sr", "1a", 0, 0, 0], ["Sr", "2d", "1/3", "2/3", 0.3313], ["Fe", "2d", "1/3", "2/3", 0.8394], ["Pt", "1b", 0, 0, 0.5], ["O", "3e", 0.5, 0, 0], ["O", "6i", 0.1675, 0.8325, 0.6679]], "relaxed_in": "r²SCAN+U (U = 2.5 eV on Fe)", "starting_structure": "a calculated one from the Alexandria database"}, "ground_state": {"method": "r²SCAN+U", "program": "dft", "energy_above_hull_meV_per_atom": 24, "magnetic_order": "ferromagnetic", "kind_of_order_is_decided_in_this_method": false}, "notes_on_the_results": {"notes": ["With 2% less and more volume (steps of 0.02 in ln V), and the shape and atoms relaxed, in the same magnetic order, the pressure changes by +3.26 and −3.01 GPa, which is a bulk modulus of 157 GPa. Each 1% of volume changes a by 0.33% and c by 0.33%.", "The integral of the spin density's size, which is 0.68 μB per atom, changes by −1.03% when squeezed and by +0.82% when stretched, so d ln m/d ln V is 0.46. The net moment changes by −0.124 and +0.098 μB per formula unit.", "The remaining notes are on the crystal's structure and ground state.", "The magnetic order is undecided, since the lowest states are too close to rank with confidence.", "The ground state's Fermi level lies about 0.7 eV below a gap of about 0.6 eV, with 2 holes between them for every 15 atoms.", "The crystal comes out as a metal with its U, which suits insulators: a U favours moments, and an order of charges or orbitals that would open a gap can be missed."]}, "run_times": {"this_property": ["r²SCAN+U relaxation in a fixed cell, 5 runs (15 atoms, 486 k-points, spin-polarised): from 21 s (3 steps) to 35 s (4 steps) on 16 vCPUs (AMD EPYC), summing to 2.4 min."]}}